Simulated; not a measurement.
{"series": "Permittivity and gap: anatase TiO₂, as a (hkl) film at −1% biaxial strain", "what_changes": "the film's plane", "about": "These values are gathered from the members' own records, and the series may have further members that aren't given here. A pair of members is compared in the methods that have both. The methods disagree on it if two put it in opposite orders, each by more than any stated margin, and it's otherwise too close to tell if one is within that margin. Signs are counted likewise. A percentage is null where the mean size is within the margin. Agreement between methods doesn't show that they're right.", "quantities": [{"quantity": "1000 over the static permittivity normal to the film", "methods_and_checks": ["DFT in VASP at 0 K, in small ordered cells, from structures that the learned potential PET-MAD proposed. Each functional has its own relaxations. A ferroelectric cell's permittivity is that of one frozen domain. So a dopant or strain that makes it more polar can lower it here, and yet raise it at room temperature, by bringing the Curie point nearer. No such permittivity has a check against measurements. Of the checks against measurements that bear on such cells, r²SCAN+rVV10 passed 1 and missed 3, as the members' records say."], "members": [{"member": "(001)", "r²SCAN+rVV10": 36.0, "PBEsol": 33.8, "LDA": 36.5}, {"member": "(100)", "r²SCAN+rVV10": 15.5, "PBEsol": 13.8, "LDA": 16.6}, {"member": "(101)", "r²SCAN+rVV10": 17.0, "PBEsol": 15.4, "LDA": 18.2}, {"member": "(112)", "r²SCAN+rVV10": 19.1, "PBEsol": 17.5, "LDA": 20.3}], "agreement": {"margin": 0.5, "all methods": {"on_each_member's_sign": {"agree": 4, "disagree": 0}, "on_each_pair's_order": {"agree": 6, "disagree": 0}}, "PBEsol against r²SCAN+rVV10": {"on_each_member's_sign": {"agree": 4, "disagree": 0}, "on_each_pair's_order": {"agree": 6, "disagree": 0}, "mean_difference": -1.78, "mean_absolute_difference_as_percent_of_the_mean_size": 8.1, "mean_absolute_difference_in_changes_between_members_as_percent_of_their_mean_size": 3.0}, "LDA against r²SCAN+rVV10": {"on_each_member's_sign": {"agree": 4, "disagree": 0}, "on_each_pair's_order": {"agree": 6, "disagree": 0}, "mean_difference": 1.0, "mean_absolute_difference_as_percent_of_the_mean_size": 4.6, "mean_absolute_difference_in_changes_between_members_as_percent_of_their_mean_size": 3.5}}}, {"quantity": "1000 over the mean static permittivity", "methods_and_checks": ["DFT in VASP at 0 K, in small ordered cells, from structures that the learned potential PET-MAD proposed. Each functional has its own relaxations. A ferroelectric cell's permittivity is that of one frozen domain. So a dopant or strain that makes it more polar can lower it here, and yet raise it at room temperature, by bringing the Curie point nearer. No such permittivity has a check against measurements. Of the checks against measurements that bear on such cells, r²SCAN+rVV10 passed 1 and missed 3, as the members' records say."], "members": [{"member": "(001)", "r²SCAN+rVV10": 24.5, "PBEsol": 22.9, "LDA": 25.9}, {"member": "(100)", "r²SCAN+rVV10": 21.5, "PBEsol": 19.7, "LDA": 22.7}, {"member": "(101)", "r²SCAN+rVV10": 22.0, "PBEsol": 20.2, "LDA": 23.2}, {"member": "(112)", "r²SCAN+rVV10": 21.8, "PBEsol": 20.1, "LDA": 23.0}], "agreement": {"margin": 0.4, "all methods": {"on_each_member's_sign": {"agree": 4, "disagree": 0}, "on_each_pair's_order": {"agree": 4, "disagree": 0, "too_close_to_tell": 2}}, "PBEsol against r²SCAN+rVV10": {"on_each_member's_sign": {"agree": 4, "disagree": 0}, "on_each_pair's_order": {"agree": 4, "disagree": 0, "too_close_to_tell": 2}, "mean_difference": -1.73, "mean_absolute_difference_as_percent_of_the_mean_size": 7.7, "mean_absolute_difference_in_changes_between_members_as_percent_of_their_mean_size": 7.6}, "LDA against r²SCAN+rVV10": {"on_each_member's_sign": {"agree": 4, "disagree": 0}, "on_each_pair's_order": {"agree": 4, "disagree": 0, "too_close_to_tell": 2}, "mean_difference": 1.25, "mean_absolute_difference_as_percent_of_the_mean_size": 5.6, "mean_absolute_difference_in_changes_between_members_as_percent_of_their_mean_size": 6.5}}}, {"quantity": "the permittivity between fields of ±1 MV/cm normal to the film", "methods_and_checks": ["DFT in VASP at 0 K, in small ordered cells, from structures that the learned potential PET-MAD proposed. Each functional has its own relaxations. Of the checks against measurements that bear on such cells, r²SCAN+rVV10 passed none and missed 1, as the members' records say."], "members": [{"member": "(001)", "r²SCAN+rVV10": 27.8, "PBEsol": 29.5, "LDA": 27.4}, {"member": "(100)", "r²SCAN+rVV10": 63.8, "PBEsol": 71.5, "LDA": 59.9}, {"member": "(101)", "r²SCAN+rVV10": 58.3, "PBEsol": 64.4, "LDA": 54.7}, {"member": "(112)", "r²SCAN+rVV10": 52.2, "PBEsol": 57.0, "LDA": 49.0}], "agreement": {"margin": 1.8, "all methods": {"on_each_member's_sign": {"agree": 4, "disagree": 0}, "on_each_pair's_order": {"agree": 6, "disagree": 0}}, "PBEsol against r²SCAN+rVV10": {"on_each_member's_sign": {"agree": 4, "disagree": 0}, "on_each_pair's_order": {"agree": 6, "disagree": 0}, "mean_difference": 5.08, "mean_absolute_difference_as_percent_of_the_mean_size": 10.0, "mean_absolute_difference_in_changes_between_members_as_percent_of_their_mean_size": 16.9}, "LDA against r²SCAN+rVV10": {"on_each_member's_sign": {"agree": 4, "disagree": 0}, "on_each_pair's_order": {"agree": 6, "disagree": 0}, "mean_difference": -2.77, "mean_absolute_difference_as_percent_of_the_mean_size": 5.5, "mean_absolute_difference_in_changes_between_members_as_percent_of_their_mean_size": 9.6}}}, {"quantity": "the gap, in eV", "methods_and_checks": ["DFT in VASP at 0 K, in small ordered cells, from structures that the learned potential PET-MAD proposed. Each functional has its own relaxations, but for the hybrids and any G₀W₀, which are on the r²SCAN+rVV10 structures. Of the checks against measurements that bear on such cells, HSE06 passed 1 and missed none, as the members' records say."], "members": [{"member": "(001)", "r²SCAN+rVV10": 2.64, "PBEsol": 2.23, "LDA": 2.21, "HSE06": 3.79, "dielectric-dependent hybrid": 3.61}, {"member": "(100)", "r²SCAN+rVV10": 2.53, "PBEsol": 2.12, "LDA": 2.08, "HSE06": 3.67, "dielectric-dependent hybrid": 3.48}, {"member": "(101)", "r²SCAN+rVV10": 2.54, "PBEsol": 2.14, "LDA": 2.11, "HSE06": 3.69, "dielectric-dependent hybrid": 3.5}, {"member": "(112)", "r²SCAN+rVV10": 2.53, "PBEsol": 2.12, "LDA": 2.09, "HSE06": 3.67, "dielectric-dependent hybrid": 3.48, "G₀W₀": 3.86}], "agreement": {"margin": 0.02, "all methods": {"on_each_member's_sign": {"agree": 4, "disagree": 0}, "on_each_pair's_order": {"agree": 3, "disagree": 0, "too_close_to_tell": 3}}, "PBEsol against r²SCAN+rVV10": {"on_each_member's_sign": {"agree": 4, "disagree": 0}, "on_each_pair's_order": {"agree": 3, "disagree": 0, "too_close_to_tell": 3}, "mean_difference": -0.407, "mean_absolute_difference_as_percent_of_the_mean_size": 15.9, "mean_absolute_difference_in_changes_between_members_as_percent_of_their_mean_size": 8.8}, "LDA against r²SCAN+rVV10": {"on_each_member's_sign": {"agree": 4, "disagree": 0}, "on_each_pair's_order": {"agree": 3, "disagree": 0, "too_close_to_tell": 3}, "mean_difference": -0.438, "mean_absolute_difference_as_percent_of_the_mean_size": 17.1, "mean_absolute_difference_in_changes_between_members_as_percent_of_their_mean_size": 20.6}, "HSE06 against r²SCAN+rVV10": {"on_each_member's_sign": {"agree": 4, "disagree": 0}, "on_each_pair's_order": {"agree": 3, "disagree": 0, "too_close_to_tell": 3}, "mean_difference": 1.15, "mean_absolute_difference_as_percent_of_the_mean_size": 44.7, "mean_absolute_difference_in_changes_between_members_as_percent_of_their_mean_size": 11.8}, "dielectric-dependent hybrid against r²SCAN+rVV10": {"on_each_member's_sign": {"agree": 4, "disagree": 0}, "on_each_pair's_order": {"agree": 3, "disagree": 0, "too_close_to_tell": 3}, "mean_difference": 0.958, "mean_absolute_difference_as_percent_of_the_mean_size": 37.4, "mean_absolute_difference_in_changes_between_members_as_percent_of_their_mean_size": 20.6}}}]}